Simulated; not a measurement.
{"formula": "AcNpN2F", "space_group": "P4/nmm", "property": "magnetic ground state among collinear orders", "method": {"name": "r²SCAN", "program": "dft", "known_error": "On compounds of Ce, Yb and the actinides in our tests, it told rightly whether a magnet has a net moment or is an antiferromagnet in 29 of 41, and gave moments to 30 of 43 that have no magnetic order."}, "notes": ["The moments are spins alone, and a site's is that within a sphere whose radius is about 0.4 of its atom's shortest bond.", "A label such as N1 counts that element's sites, in the structure's order.", "The values with spin–orbit coupling rest on a further run, with no atom moved and the spins started along c. All the others leave it out. A small change in an actinide's spin doesn't show that the coupling matters little.", "The polarisation is averaged over about 0.1 eV.", "A partly filled 5f shell has several states in r²SCAN, and a calculation can end in one that is up to 0.1 eV per atom above the lowest, with another gap and another ranking of the magnetic orders.", "The moments on neptunium are the spins alone, without the orbital moment, which opposes the spin and is usually as large or larger. The real moments on neptunium, and their order, may be quite different, or they may vanish.", "r²SCAN can give a metal moments that are too large, or that the real one lacks, and can choose the wrong order."], "caution": "Some of these results are doubtful; see the notes after them.", "values": {"magnetic_order": "ferromagnetic", "kind_of_order_is_decided_in_this_method": false, "net_moment_μB_per_formula_unit": 2.91, "magnetisation_T": 0.42, "site_moments_μB": {"Np": 2.41, "N1": -0.13, "N2": -0.1}, "spin_polarisation_at_fermi_level_percent": 72, "with_spin_orbit": {"sizes_of_spin_moments_μB": {"Np": 2.26}, "net_spin_moment_μB_per_formula_unit": 2.76}, "without_it_on_the_same_k_points": {"sizes_of_spin_moments_μB": {"Np": 2.41}, "net_spin_moment_μB_per_formula_unit": 2.91}, "list_of_orders": [{"order": "spins opposed in none of the Np–Np pairs at 3.55 Å, none at 5.23 Å and all at 9.79 Å", "energy_meV_per_magnetic_atom": -0.1}, {"order": "parallel spins", "energy_meV_per_magnetic_atom": 0}, {"order": "spins opposed in half of the Np–Np pairs at 3.55 Å, all at 5.23 Å and half at 9.79 Å", "energy_meV_per_magnetic_atom": 11.0}, {"order": "spins opposed in 1/4 of the Np–Np pairs at 3.55 Å, half at 5.23 Å and 1/4 at 9.79 Å", "energy_meV_per_magnetic_atom": 48}]}, "structure": {"origin_choice": 2, "cell": {"a": 3.697, "c": 11.836}, "sites": [["Ac", "2c", 0.25, 0.25, 0.154], ["Np", "2c", 0.25, 0.25, 0.6016], ["N", "2c", 0.25, 0.25, 0.4114], ["N", "2c", 0.25, 0.25, 0.7769], ["F", "2a", 0.75, 0.25, 0]], "relaxed_in": "r²SCAN", "starting_structure": "a calculated one from the Alexandria database"}, "ground_state": {"method": "r²SCAN", "program": "dft", "energy_above_hull_meV_per_atom": 25}, "notes_on_the_results": {"notes": ["By their coarse meshes of k-points, the list's energies can be several meV off.", "The magnetic order is undecided, since the lowest states are too close to rank with confidence. One of them has opposed spins and no net moment, and the values are for another. The pairs that N bridges at over 140° are Np–N–Np at 5.23 Å (173°).", "This is the lowest state found from eight collinear starts. The list's distances and energies, per Np, are from rougher runs with fewer k-points, on the structure relaxed from parallel spins. With the full k-points, and relaxed only where that promised a gain, the best other state lies within 0.1 meV per Np of it. The list leaves out further states, from +164 up.", "r²SCAN puts the filled 5f levels of neptunium too high and the empty ones too low, which can close a gap, and then makes its magnetic order and spin polarisation unreliable. Such salts are usually insulators, so the real crystal may well have a gap.", "Spin–orbit coupling takes the ground state's density of states at the Fermi level from 0.13 to 0.18 per eV per atom."]}}